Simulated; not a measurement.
{"formula": "La3AgO6", "space_group": "P2/m", "property": "point defect", "of": {"defect": "Ag vacancy"}, "method": {"name": "HSE06 supercell at one k-point, with the atoms held where r²SCAN left them after a search in PBEsol, and corrected for its size", "program": "VASP 6.6.1, with our DFT code for the band gap and the permittivities, and pydefect 0.10.1 for the correction"}, "notes": ["Charges from +3 to −3 were calculated, in a supercell of 60 atoms whose images lie 10.5 Å apart. There, at one mean-value k-point, away from Γ, VASP relaxed 46 defect structures with PBEsol, and then, with r²SCAN, the best at each charge that the defect held. A relaxation stops, often at its first step in the second functional, once it is predicted to gain under 4 meV more in the first or 8 meV in the second, and that gain is counted. One that runs out of steps may have up to 50 meV left. The size correction (after Kumagai and Oba) uses a static permittivity of 15 to 22 by axis.", "At a charge of −1 or above, the vacancy's holes can bond the anions around it in many ways. So further starting structures brought those anions together, or moved one towards the empty site. The most promising new structures, if any, were also relaxed in r²SCAN, and count where it finds them clearly lower. A still lower one isn't ruled out.", "Only the nearest neighbours are listed, so longer bonds may be left out.", "The remaining notes are on the crystal's structure and ground state.", "In our tests on oxides and fluorides of Cu or Ag that is beyond divalent, the gap in r²SCAN was typically 45 to 65% narrower than HSE06's, which may itself be too wide."], "caution": "Some of these results are doubtful; see the notes after them.", "structure": {"cell": {"a": 3.979, "b": 5.754, "c": 6.978, "beta": 104.16}, "sites": [["Ag", "1a", 0, 0, 0], ["La", "1c", 0, 0, 0.5], ["La", "2n", 0.3854, 0.5, 0.2258], ["O", "2l", 0.5, 0.2538, 0.5], ["O", "4o", 0.1375, 0.2487, 0.8332]], "relaxed_in": "r²SCAN", "starting_structure": "a calculated one, made by putting other elements into a structure from the Materials Project or the Crystallography Open Database and relaxing it with the learned potential PET-OMat"}, "values": {"host_band_gap_eV": 2.47, "stable_charges": null, "transition_levels": [{"charges": "+3/+2", "above_valence_band_eV": 1.2, "below_conduction_band_eV": 1.27}, {"charges": "+2/+1", "above_valence_band_eV": null, "below_conduction_band_eV": null}, {"charges": "+1/0", "above_valence_band_eV": null, "below_conduction_band_eV": null}, {"charges": "0/-1", "above_valence_band_eV": 1.51, "below_conduction_band_eV": 0.96}, {"charges": "-1/-3", "above_valence_band_eV": 1.82, "below_conduction_band_eV": 0.65}]}, "ground_state": {"method": "r²SCAN", "program": "our DFT code", "energy_above_hull_meV_per_atom": 0, "magnetic_order": "none"}, "notes_on_the_results": {"notes": ["VASP then ran HSE06 on seven of the defect's structures and on the perfect cell, with the atoms held. Those are the states that were stable in r²SCAN or might become so, and the hybrid hasn't tested any other charge. The valence-band top is the perfect cell's highest level, moved by r²SCAN's step from its k-point to the true top, and the gap of 2.5 eV is HSE06's by our DFT code.", "The study in r²SCAN has these doubts. The closed shell at a charge of +1 came out unstable beside a stable open one, from whose structure it wasn't started. So a lower form or spin of it may have been missed, and its energy and levels aren't settled. That charge may be the lowest in mid-gap, so the energy there isn't settled. The hybrid ran only on its structures, so a level beside a charge of +1 isn't settled here either.", "As the Fermi level rises through the gap, the defect's charge seems to go from +3 to +2, then +1, then 0, then −1, then −3. (+3/+2) lies 1.20 eV above the valence-band top and 1.27 eV below the conduction-band bottom. (+2/+1) isn't settled, and came out 1.36 eV above the valence-band top and 1.10 eV below the conduction-band bottom. (+1/0) isn't settled, and came out 1.43 eV above the valence-band top and 1.04 eV below the conduction-band bottom. (0/−1) lies 1.51 eV above the valence-band top and 0.96 eV below the conduction-band bottom. (−1/−3) lies 1.82 eV above the valence-band top and 0.65 eV below the conduction-band bottom. It takes more than one electron at once (negative U), and there the charge −2 lies 0.87 eV higher.", "Counting from the valence-band top, the study from r²SCAN's energies, in the same gap, has (+3/+2) at 1.02 eV; (+2/0) at 1.38 eV; (0/−1) at 1.47 eV; (−1/−3) at 1.68 eV. Not all of that study's levels are settled.", "At a charge of −3, its 4 nearest O (at first 2.00 Å away) move about 0.3 Å outwards. At a charge of −1, its 4 nearest O (at first 2.00 Å away) move by up to 0.4 Å outwards and 0.3 Å inwards, and two O have formed a bond of 1.52 Å. At a charge of 0, with one unpaired electron and 91% of the atoms' spin on two O, its 4 nearest O (at first 2.00 Å away) move by up to 0.3 Å outwards and 0.6 Å inwards, and two O have formed a bond of 1.37 Å. At a charge of +1, one O atom nearby moves 1.2 Å, and then has 1 O at 1.49 Å, while one other O atom moves 1.2 Å, and 4 atoms have between them formed 2 O–O bonds of 1.49 Å. At a charge of +2, with one unpaired electron and 95% of the atoms' spin on four O, one O atom nearby moves 1.2 Å, and then has 1 O at 1.42 Å, while one other O atom moves 1.2 Å, and 4 atoms have between them formed 2 O–O bonds of 1.42 Å.", "At a charge of 0, HSE06 leaves a force of 1.5 eV/Å, net of any in the perfect cell, on an atom, so that state might gain up to some tenths of an eV by relaxing.", "HSE06 often makes so wide a gap too narrow, by a few tenths of an eV or, in the widest, by over 2 eV, so levels may lie further from one edge or both than is given, and one just inside the true gap may be missed.", "The remaining notes are on the crystal's structure and ground state.", "The crystal's relaxation began in space group P-1 with 10 atoms in the primitive cell, and ended within 0.03 Å of the higher symmetry of space group P2/m."], "on_the_method": {"known_error": "This sort of defect wasn't checked systematically, but donors' levels deeper than 0.1 eV were 0.3 eV from measured ones on average, and anion vacancies' 0.5 eV."}}, "run_times": {"this_property": ["Our DFT code, r²SCAN single point (10 atoms, 60 k-points): 18 s on 4 vCPUs (Intel Xeon).", "Our DFT code, r²SCAN single point (10 atoms, 256 k-points): 6 s on 16 vCPUs (AMD EPYC).", "Our DFT code, HSE06 single point with band energies (10 atoms, 108 k-points, bands at 4 k-points): 3.4 min on 16 vCPUs (Intel Xeon).", "Our DFT code, r²SCAN single point with band energies (10 atoms, 128 k-points, bands at 4 k-points): 22 s on 4 vCPUs (Intel Xeon).", "Our DFT code, r²SCAN DFPT Γ-point phonons, permittivity and Born charges with their ground state (10 atoms, 90 k-points, further k-points of its own for the field's response): 38 s on 16 vCPUs (AMD EPYC).", "pydefect, finite-size charge corrections, 56 runs: 2 to 6 s each on 4 vCPUs, summing to 2.6 min.", "Its runs, timed or not, include those on the perfect crystal, and the semilocal search for the defect's structures."]}}